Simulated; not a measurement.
{"formula": "Sr4AuBi2Sb2", "space_group": "C2/m", "property": "Bader charges", "method": {"name": "r²SCAN+rVV10, with Bader's analysis of the density", "program": "our DFT code", "known_error": "In our tests on over 100 crystals, our DFT code's and VASP's mean charges of an element differed by 0.01 e in the median, and by about 0.3 e at most, in perchlorates, where our DFT code's match a calculation with all the electrons."}, "notes": ["A Bader charge is not an oxidation state: in a salt it's usually smaller, and in an alloy it also counts how the atoms share the space.", "Our own script averages the atoms' charges, and gives any maximum of the density on a bond between two like atoms of a non-metal or metalloid to those atoms.", "Electrons between the atoms, as in an electride, count as an atom's unless the density has a maximum there.", "The values leave out spin–orbit coupling."], "values": {"mean_charges_e": {"Sr": 1.41, "Au": -0.92, "Bi": -1.01, "Sb": -1.34}, "mean_basin_volumes_Å3": {"Sr": 21.9, "Au": 33.8, "Bi": 46.3, "Sb": 49.7}}, "structure": {"cell": {"a": 13.44, "b": 8.919, "c": 5.235, "beta": 92.76}, "sites": [["Sr", "8j", 0.1328, 0.2441, 0.7429], ["Au", "2a", 0, 0, 0], ["Bi", "4i", 0.437, 0, 0.746], ["Sb", "4i", 0.1766, 0, 0.256]], "relaxed_in": "r²SCAN+rVV10", "starting_structure": "a calculated one from the Alexandria database"}, "ground_state": {"method": "r²SCAN+rVV10", "program": "our DFT code", "energy_above_hull_meV_per_atom": 114, "magnetic_order": "none"}, "notes_on_the_results": {"notes": ["The remaining notes are on the crystal's structure and ground state.", "Spin–orbit coupling takes the ground state's density of states at the Fermi level from 0.09 to 0.11 per eV per atom."]}, "run_times": {"this_property": ["Our DFT code, r²SCAN+rVV10 single point with Bader charges (9 atoms, 288 k-points): 11 s on 16 vCPUs (AMD EPYC)."]}}